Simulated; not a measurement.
{"material": "YB₁₂ on ZnO(0001)", "family": "contacts to zinc oxide and gallium oxide", "design": {"semiconductor": "ZnO", "face": "(0001)", "contact": "YB12"}, "name": "YB₁₂ on ZnO(0001)", "semiconductor": "ZnO", "semiconductor_face": "(0001)", "contact": "YB12", "contact_structure": "relaxed from COD 2310102", "contact_space_group": "Fm-3m", "spin": "none, so any magnetic order is left out", "terminating_element": null, "segregated_element": null, "method": "Periodic cells of alternating semiconductor and contact, each with two interfaces and its own orientation of the contact, which takes the strain. The learned potential PET-MAD chose each cell's endings and arrangement. Our DFT code then relaxed all but the semiconductor's middle in r²SCAN (PAW, 480 eV). A barrier joins r²SCAN's Fermi level to the bulk's HSE06 band edges through the electrostatic potential in that middle, with spin–orbit coupling in the valence edge. It is the named face's, and the interface energy is the mean of that face's and the opposite one's. The interface energy is against the bulk semiconductor and the strained contact, whose strain energy is the learned potential's, at the chemical potentials given, which are in the middle of any range that is left free, and against the pure element for any added atoms. That with no reservoir has each cell at the potentials that favour it least, of those that the two crystals allow. A relaxation has settled once its forces are under 0.12 eV/Å and the next step promises under 0.03 eV, or once they are under 0.35 eV/Å and two steps have gained under 0.03 eV.", "check_against_measurements": {"summary": "This method failed its comparison with measurements on such contacts. Against published electron barriers of 28 contacts on ZnO and β-Ga₂O₃, it was 0.57 eV off (root mean square), and 0.28 eV too low on average. The difference between two contacts was 0.75 eV off, which is worse than the 0.25 eV of predicting none, as it makes barriers vary with the metal far more than measured ones do. Compounds and interface energies are unchecked. That comparison came before the search was made to favour stoichiometric faces, and a rerun of most of its cases was still worse than predicting none. The calculated gaps of ZnO and β-Ga₂O₃ are only 2.50 and 4.19 eV, against a measured 3.35 (as quoted in Allen's thesis, University of Canterbury, 2008) and 4.88 (as quoted by Mock et al., Physical Review B 96, 245205, 2017), so hole barriers are probably too low. So these values are this method's, and aren't known to be a real contact's.", "properties": {}}, "notes": ["on this polar face the barrier is rough, as the potential's slope in the semiconductor's middle is followed in a straight line to the face", "every interface is clean and at 0 K; the search lets the outer 3 to 4 Å of each crystal mix, which for a reactive metal can take up most or all of the contact, as that may be only 11 Å thick", "the search is short and can miss the lowest arrangement, and the barriers have no image lowering or band bending", "the k-mesh is shifted to leave out the zone's centre, so states at a band's very edge aren't sampled; a negative barrier means that the Fermi level lies in the band, and its size is rough", "VASP supplied the band edges' small steps from the k-mesh to the true extrema, and the spin–orbit shift", "in choosing the cells, any more or less O than a stoichiometric face has was priced at whichever end of the semiconductor's range of chemical potentials favours it least", "the search could add or remove outer atoms, so the element that meets the contact needn't be the one that usually ends this face"], "caution": "Some of these results are doubtful; see the notes after them.", "electron_barrier_eV": 0.56, "hole_barrier_eV": 1.94, "hse06_band_gap_eV": 2.5, "interface_energy_J_per_m2": -3.08, "interface_energy_with_no_reservoir_J_per_m2": 0.67, "values_are": "means over the cells", "cells_without_a_result": 0, "barrier_standard_error_eV": 0.27, "barrier_standard_error_is": "from the 0.27 eV by which such a contact's cells usually scatter", "chemical_potentials_against_the_elements_eV": {"Zn": -1.64, "O": -1.64, "Y": -1.74, "B": -0.14}, "cells": [{"contact_face": "(111)", "contact_strains_percent": [5.9, 5.9], "area_angstrom2": 27.3, "formula": "B42O27Y8Zn24", "electron_barrier_eV": 0.56, "hole_barrier_eV": 1.94, "interface_energy_J_per_m2": -3.08, "rough_electron_barrier_at_the_opposite_face_eV": -0.27, "depth_of_the_deepest_atom_whose_bonding_differs_from_the_bulks_angstrom": 5.2, "k_mesh": [6, 6, 1], "largest_force_eV_per_angstrom": 0.093, "relaxation_settled": true, "thickest_mixed_layer_angstrom": 1.7, "contact_atoms": 50, "contact_atoms_over_3.6_angstrom_from_the_semiconductors": 29, "structure_from_the_learned_potential": {"lattice_angstrom": [[0.0, 5.61, 0.0], [-4.858, -2.805, 0.0], [-1.625, 0.394, 41.978]], "species": ["B", "B", "B", "Y", "B", "B", "B", "Y", "B", "B", "B", "O", "O", "O", "Y", "Zn", "Zn", "Zn", "O", "O", "O", "Zn", "Zn", "Zn", "O", "O", "O", "Zn", "Zn", "Zn", "O", "O", "O", "Zn", "Zn", "Zn", "O", "O", "O", "Zn", "Zn", "Zn", "O", "O", "O", "Zn", "Zn", "Zn", "O", "O", "O", "Zn", "Zn", "Zn", "Zn", "Zn", "Zn", "O", "O", "O", "Y", "Y", "O", "O", "O", "Y", "B", "B", "B", "B", "B", "B", "B", "B", "B", "B", "B", "B", "Y", "B", "B", "B", "B", "B", "B", "B", "B", "B", "B", "B", "B", "Y", "B", "B", "B", "B", "B", "B", "B", "B", "B"], "cartesian_positions_angstrom": [[-0.661, 4.748, -17.173], [-3.807, 2.676, -17.173], [-0.442, 0.987, -17.169], [-3.255, -0.004, -16.64], [-1.27, 3.751, -15.893], [-2.644, 2.649, -15.89], [-0.999, 2.013, -15.889], [-0.018, 0.001, -14.539], [-0.693, 3.107, -14.391], [-2.374, 3.47, -14.388], [-1.847, 1.834, -14.39], [-4.633, 0.823, -13.461], [-3.284, -1.612, -13.453], [-1.849, 0.778, -13.459], [-3.256, 0.001, -12.038], [-1.029, 4.325, -10.09], [-0.616, 1.522, -10.083], [-3.25, 2.568, -10.09], [-0.039, 1.846, -8.16], [-3.236, 1.918, -8.158], [-1.577, 4.652, -8.156], [-3.238, 0.0, -7.632], [-1.617, 2.805, -7.435], [0.002, 5.609, -7.435], [-3.238, 0.001, -5.624], [0.0, 0.001, -5.498], [-1.619, 2.805, -5.498], [0.026, 1.884, -4.895], [-1.645, 4.689, -4.896], [-3.239, 1.84, -4.896], [0.0, 1.87, -2.929], [-1.619, 4.675, -2.929], [-3.239, 1.87, -2.929], [-3.239, 0.0, -2.296], [0.0, 0.0, -2.296], [-1.619, 2.805, -2.296], [-3.239, 0.0, -0.316], [0.0, 0.0, -0.316], [-1.619, 2.805, -0.316], [0.0, 1.87, 0.316], [-1.619, 4.675, 0.316], [-3.239, 1.87, 0.316], [0.0, 1.87, 2.296], [-1.619, 4.675, 2.296], [-3.239, 1.87, 2.296], [-3.239, 0.0, 2.929], [0.0, 0.0, 2.929], [-1.619, 2.805, 2.929], [-3.23, -0.01, 4.947], [-0.024, 0.038, 4.901], [-1.606, 2.766, 4.899], [0.008, 1.874, 5.714], [-1.611, 4.666, 5.578], [-3.256, 1.863, 5.553], [-2.129, 3.14, 7.555], [-4.678, 2.039, 7.649], [0.199, 2.225, 8.243], [-4.985, 2.304, 9.546], [-1.648, 2.266, 9.405], [-3.497, -0.42, 9.775], [-3.286, 3.185, 10.463], [-1.704, 6.031, 10.584], [-1.932, 4.224, 12.096], [-3.02, 1.554, 12.118], [-4.861, 3.806, 12.119], [-4.866, 0.384, 12.679], [-2.479, 3.907, 13.416], [-4.27, 3.527, 13.424], [-3.054, 2.183, 13.436], [-4.82, 2.278, 14.722], [-3.269, 5.026, 14.727], [-1.674, 2.309, 14.734], [-1.548, 4.164, 14.826], [-3.276, 1.245, 14.838], [-4.94, 4.202, 14.836], [-3.776, 2.247, 16.247], [-2.167, 3.238, 16.246], [-3.822, 4.135, 16.248], [-1.636, 6.009, 16.932], [-4.342, 1.338, 17.617], [-1.097, 3.203, 17.617], [-4.329, -0.531, 17.622], [-3.24, 1.328, 19.061], [-1.645, 2.249, 19.067], [-4.877, 2.272, 19.079], [-4.874, 4.115, 19.072], [-3.248, 5.053, 19.087], [-1.653, 4.131, 19.079], [-0.554, 2.264, 20.528], [-3.798, 0.404, 20.531], [-0.561, 4.135, 20.535], [-3.257, 3.199, 21.222], [-1.104, 1.333, 21.89], [-2.716, 0.394, 21.892], [-1.094, 5.076, 21.895], [-4.882, 4.127, 23.357], [-3.295, 5.054, 23.329], [-1.632, 2.298, 23.336], [-1.636, 4.139, 23.366], [-4.849, 2.232, 23.339], [-3.256, 1.318, 23.367]]}, "structure_relaxed_in_r2scan": {"lattice_angstrom": [[0.0, 5.61, 0.0], [-4.858, -2.805, 0.0], [-1.61, 0.391, 41.945]], "species": ["B", "B", "B", "Y", "B", "B", "B", "Y", "B", "B", "B", "O", "O", "O", "Y", "Zn", "Zn", "Zn", "O", "O", "O", "Zn", "Zn", "Zn", "O", "O", "O", "Zn", "Zn", "Zn", "O", "O", "O", "Zn", "Zn", "Zn", "O", "O", "O", "Zn", "Zn", "Zn", "O", "O", "O", "Zn", "Zn", "Zn", "O", "O", "O", "Zn", "Zn", "Zn", "Zn", "Zn", "Zn", "O", "O", "O", "Y", "Y", "O", "O", "O", "Y", "B", "B", "B", "B", "B", "B", "B", "B", "B", "B", "B", "B", "Y", "B", "B", "B", "B", "B", "B", "B", "B", "B", "B", "B", "B", "Y", "B", "B", "B", "B", "B", "B", "B", "B", "B"], "cartesian_positions_angstrom": [[-0.664, 4.746, -17.174], [-3.816, 2.687, -17.171], [-0.452, 0.988, -17.173], [-3.268, -0.004, -16.658], [-1.28, 3.757, -15.899], [-2.652, 2.653, -15.894], [-1.01, 2.016, -15.897], [-0.024, 0.005, -14.563], [-0.698, 3.11, -14.404], [-2.378, 3.475, -14.397], [-1.854, 1.837, -14.401], [-4.619, 0.829, -13.519], [-3.296, -1.597, -13.499], [-1.863, 0.773, -13.503], [-3.26, 0.002, -12.041], [-1.035, 4.334, -10.095], [-0.642, 1.533, -10.059], [-3.268, 2.593, -10.062], [-0.033, 1.832, -8.143], [-3.224, 1.916, -8.145], [-1.565, 4.643, -8.135], [-3.228, -0.006, -7.652], [-1.605, 2.803, -7.434], [0.009, 5.598, -7.433], [-3.234, -0.003, -5.625], [0.006, -0.004, -5.488], [-1.613, 2.802, -5.489], [0.032, 1.882, -4.899], [-1.642, 4.687, -4.9], [-3.233, 1.836, -4.899], [0.0, 1.87, -2.929], [-1.619, 4.675, -2.929], [-3.239, 1.87, -2.929], [-3.239, 0.0, -2.296], [0.0, 0.0, -2.296], [-1.619, 2.805, -2.296], [-3.239, 0.0, -0.316], [0.0, 0.0, -0.316], [-1.619, 2.805, -0.316], [0.0, 1.87, 0.316], [-1.619, 4.675, 0.316], [-3.239, 1.87, 0.316], [0.0, 1.87, 2.296], [-1.619, 4.675, 2.296], [-3.239, 1.87, 2.296], [-3.239, 0.0, 2.929], [0.0, 0.0, 2.929], [-1.619, 2.805, 2.929], [-3.241, -0.009, 4.934], [-0.021, 0.047, 4.884], [-1.614, 2.794, 4.895], [-0.003, 1.878, 5.709], [-1.611, 4.695, 5.628], [-3.265, 1.864, 5.56], [-2.119, 2.994, 7.535], [-4.756, 2.09, 7.643], [0.23, 2.279, 8.258], [-4.996, 2.243, 9.587], [-1.596, 2.273, 9.479], [-3.572, -0.383, 9.898], [-3.292, 3.178, 10.415], [-1.705, 6.022, 10.578], [-1.934, 4.204, 12.098], [-3.017, 1.56, 12.126], [-4.857, 3.768, 12.125], [-4.855, 0.359, 12.555], [-2.472, 3.907, 13.4], [-4.274, 3.508, 13.41], [-3.056, 2.178, 13.423], [-4.795, 2.265, 14.687], [-3.26, 5.02, 14.697], [-1.662, 2.312, 14.702], [-1.521, 4.154, 14.804], [-3.266, 1.221, 14.828], [-4.94, 4.223, 14.815], [-3.765, 2.231, 16.221], [-2.15, 3.246, 16.217], [-3.835, 4.128, 16.217], [-1.633, 6.012, 16.946], [-4.321, 1.338, 17.59], [-1.095, 3.215, 17.588], [-4.334, -0.546, 17.595], [-3.231, 1.33, 19.035], [-1.638, 2.253, 19.043], [-4.868, 2.275, 19.053], [-4.866, 4.112, 19.047], [-3.241, 5.052, 19.057], [-1.65, 4.135, 19.052], [-0.553, 2.267, 20.5], [-3.787, 0.406, 20.501], [-0.554, 4.143, 20.507], [-3.252, 3.195, 21.201], [-1.102, 1.344, 21.854], [-2.715, 0.39, 21.858], [-1.078, 5.073, 21.864], [-4.875, 4.117, 23.313], [-3.29, 5.046, 23.293], [-1.632, 2.303, 23.299], [-1.633, 4.128, 23.329], [-4.839, 2.22, 23.314], [-3.254, 1.32, 23.338]]}}], "notes_on_the_results": {"notes": ["in cell 1 one or more of the contact's atoms have at least four O neighbours, as in their oxide, which the mixed layer's thickness can miss; the barrier is that of this reacted interface", "in cell 1 the two interfaces together hold much more O than the semiconductor's formula gives, as the search could add and remove atoms; a real contact with less O to draw on could have another barrier", "in its cell the two crystals have mixed, so the interface isn't abrupt: the barrier there is that of the mixed layer found, and not of the contact's own crystal and face, and the interface energy includes the heat of that reaction, as far as this thin cell and short search let it go", "the search could add or remove atoms at the chemical potentials given, as if from a reservoir, and the interface energy includes what that gained; had the two crystals been their only source, with pure elements left over, the same cells would give 0.67 J/m², or less if those elements reacted in turn"]}, "run_times": ["structure search with the learned potential PET-MAD, 2 runs (101 to 247 atoms): 790 to 1,155 s each on 16 vCPUs (AMD EPYC, Intel Xeon).", "r²SCAN relaxation in our DFT code (101 atoms): 167 s on 16 vCPUs (AMD EPYC).", "r²SCAN single point in our DFT code (101 atoms): 252 s on 16 vCPUs (AMD EPYC)."]}